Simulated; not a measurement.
{"formula": "Y0.25La0.75CoO3", "space_group": "Pnma", "property": "random alloy", "of": {"alloy": "Y1-xLaxCoO3", "x": 0.75}, "method": {"name": "r²SCAN+U (U = 2.3 eV on Co) on a special quasirandom cell of 80 atoms, at 0 K and without the entropy of mixing; the gap is HSE06's without spin–orbit coupling, from that cell's highest filled level to its lowest empty one", "program": "The DFT code, and icet 4.0 for the arrangement", "known_error": "In our tests on 44 magnetic insulators of 3d metals, HSE06 missed the measured gap, mostly an edge of absorption, by 0.7 eV on average, and was usually too wide."}, "notes": ["The gap is that of one small arrangement, whose outermost levels may lie on a few atoms, so it can differ in a larger cell.", "In our tests two codes' mixing energies differed by up to 1.3 meV per atom, which here would be 0.03 eV in the interaction parameter.", "r²SCAN+U can choose the wrong magnetic order for an end member, or give one to a crystal that really has none.", "The cell holds only 4 Y atoms, so it is a rough stand-in for a random alloy.", "The formation energy is relative to double hcp La, hcp Y (ferromagnetic in r²SCAN, unlike the real metal; the moments lower that metal by about 40 meV per Y atom), Co's fitted energy and O₂'s fitted energy."], "caution": "Some of these results are doubtful; see the notes after them.", "values": {"band_gap_eV": 2.72, "mixing_energy_meV_per_atom": 18.6, "interaction_parameter_eV_per_shared_site": 0.497, "formation_energy_eV_per_atom": -2.535, "net_spin_moment_μB_per_atom": 0.0, "mean_sizes_of_spin_moments_in_atomic_spheres_μB": {"Co": 2.9, "O": 0.05}, "density_g_per_cm3": 6.6, "volume_Å3_per_atom": 11.74, "volume_above_vegards_law_percent": 2.2}, "structure": {"cell": {"a": 5.504, "b": 7.82, "c": 5.457}, "sites": [[{"Y": 0.25, "La": 0.75}, "4c", 0.0413, 0.25, 0.4916], ["Co", "4a", 0, 0, 0], ["O", "4c", 0.4818, 0.25, 0.5811], ["O", "8d", 0.2143, 0.5432, 0.7102]], "relaxed_in": "r²SCAN+U", "starting_structure": "one between the relaxed YCoO3 and LaCoO3, both begun in the structure of YCoO3, which is a calculated one from the Materials Project"}, "ground_state": {"method": "r²SCAN+U", "program": "dft", "energy_above_hull_meV_per_atom": 23}, "notes_on_the_results": {"notes": ["Those differ slightly, which adds to the error of any difference between the runs, and can by itself fail a check.", "LaCoO3 keeps this space group, but differs much from YCoO3 in its atoms' places or its cell's shape, and the mixing energy and Vegard's law are taken from that form.", "Among measured and predicted phases the hull is of LaCoO3 (R-3c), Co3O4 (Fd-3m), Y2O3 (Ia-3) and Y2O2(O2) (C2/m), and lies 4 meV per atom below those end members.", "The cell's spins were started in the antiferromagnetic order that was found for LaCoO3, with its ions' orbitals filled as in the end members. No other start was tried, so a lower state may exist, and a real alloy's spins may be disordered. The mixing energy is taken from each end member's own lowest state, which for YCoO3 has no moments.", "The structure is the supercell's average, in YCoO3's symmetry, and the atoms lie up to 0.22 Å from its sites. A learned potential took the relaxation's first steps, and DFT finished it."]}, "run_times": {"this_property": ["r²SCAN+U single point, 12 runs (20 atoms): from 6 s (36 k-points, light settings) to 28 s (36 k-points, spin-polarised) on 4 vCPUs (AMD EPYC), summing to 4.0 min.", "r²SCAN+U single point, 6 runs (spin-polarised): from 10 s (20 atoms, 90 k-points, light settings) to 26 s (20 atoms, 180 k-points) on 16 vCPUs (AMD EPYC), summing to 1.9 min.", "r²SCAN+U search for the lowest filling of the orbitals, 9 runs (20 atoms, spin-polarised, light settings): from 2.4 min to 20 min (both of those: 18 k-points) on 4 vCPUs (AMD EPYC), summing to 69 min.", "r²SCAN+U relaxation, 4 runs (20 atoms): from 15 s (200 k-points, 5 steps) to 69 s (90 k-points, spin-polarised, 14 steps) on 16 vCPUs, summing to 2.3 min.", "r²SCAN+U single point with band energies, 2 runs (20 atoms, 200 k-points): 10 s (bands at 41 k-points) and 11 s (bands at 81 k-points) on 16 vCPUs (AMD EPYC).", "r²SCAN+U single point with band energies (20 atoms, 200 k-points, bands at 7 k-points): 15 s on 4 vCPUs (AMD EPYC).", "The learned potential PET-OMat, first guess at the structure, which DFT may not use (20 atoms): 9 s on 4 vCPUs (AMD EPYC).", "r²SCAN+U single point, 26 runs (20 atoms): from 8 s (36 k-points, light settings) to 38 s (36 k-points, spin-polarised) on 4 vCPUs, summing to 10 min.", "r²SCAN+U single point, 13 runs (spin-polarised): from 11 s (20 atoms, 72 k-points, light settings) to 16 min (80 atoms, 48 k-points) on 16 vCPUs (AMD EPYC), summing to 21 min.", "r²SCAN+U relaxation, 13 runs (20 atoms): from 14 s (36 k-points, spin-polarised, 6 steps) to 84 s (160 k-points, spin-polarised, 7 steps) on 16 vCPUs (AMD EPYC), summing to 9.7 min.", "r²SCAN+U single point (20 atoms, 36 k-points, spin-polarised): 3.4 min on 4 vCPUs (AMD EPYC).", "r²SCAN+U single point with band energies, 5 runs (spin-polarised): from 30 s (20 atoms, 150 k-points, bands at 61 k-points) to 17 min (80 atoms, 48 k-points, bands at 36 k-points) on 16 vCPUs (AMD EPYC), summing to 49 min.", "The learned potential PET-OMat, relaxations of the shaken end members, with the choice of their supercell (80 atoms): 65 s on 4 vCPUs (AMD EPYC).", "icet and the learned potential PET-OMat, search for a special quasirandom structure, and its relaxation to start DFT from (80 atoms): 79 s on 4 vCPUs (AMD EPYC).", "r²SCAN+U relaxation, with its SCF unconverged, 2 runs (80 atoms, 3×3×3 k-mesh, spin-polarised): 25 to 48 min each on 16 vCPUs (AMD EPYC).", "r²SCAN+U relaxation, unconverged (80 atoms, 3×3×3 k-mesh, spin-polarised, 6 steps): 3.0 h on 32 vCPUs (Intel Xeon).", "r²SCAN+U relaxation, unconverged, 2 runs (80 atoms, 3×3×3 k-mesh, spin-polarised, 6 steps): 18 to 26 min each on 16 vCPUs (AMD EPYC).", "r²SCAN+U relaxation (80 atoms, 3×3×3 k-mesh, spin-polarised, 6 steps): 2.4 h on 32 vCPUs (Intel Xeon).", "HSE06 single point (80 atoms, 8 k-points, spin-polarised): 4.2 min on 32 vCPUs (AMD EPYC).", "Together these used 234 vCPU-hours.", "Its runs, timed or not, include those on its pure end members."]}}